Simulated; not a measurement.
{"formula": "RbAuI3", "space_group": "C2/m", "property": "the gap in a hybrid made for molecules, with unscreened exchange at long range", "method": {"name": "a long-range corrected hybrid, starting from the crystal as relaxed in r²SCAN+rVV10", "program": "dft", "settings": {"hybrid": "LC-wPBE"}, "run_in": "LC-ωPBE", "as_run": ["The DFT code calculated the crystal as relaxed in r²SCAN+rVV10, with no atom moved, in LC-ωPBE, which has no exact exchange at short range and 100% at long range, on PBE."], "in_general": "CAM-B3LYP (Yanai et al., 2004) and LC-ωPBE (Vydrov and Scuseria, 2006) lack a crystal's screening. Spin–orbit coupling and zero-point motion are left out. Allowing for those, in our tests CAM-B3LYP's gaps were 1 to 3 eV too wide in semiconductors and main-group oxides, and LC-ωPBE's 4 to 5, reaching 5 and 7 with partly filled d shells. CAM-B3LYP was within about 1 eV in alkali halides and alkaline-earth fluorides. The DFT code gives the levels and the moments. Our own scripts find the band edges, taking levels between the k-mesh's points from a like hybrid of shorter range.", "caveats": ["Spin–orbit coupling, which is left out, may narrow this gap. In our tests on 207 iodides, pooled over methods from PBE and r²SCAN to hybrids and G₀W₀, it took 0.2 eV off the gap in the median, and up to 0.5."]}, "notes": ["The DFT code calculated the crystal as relaxed in r²SCAN+rVV10, with no atom moved, in LC-ωPBE, which has no exact exchange at short range and 100% at long range, on PBE."], "structure": {"cell": {"a": 13.411, "b": 7.923, "c": 8.559, "beta": 119.11}, "sites": [["Rb", "4i", 0.2265, 0, 0.7223], ["Au", "2a", 0, 0, 0], ["Au", "2d", 0, 0.5, 0.5], ["I", "4i", 0.2221, 0, 0.1485], ["I", "8j", 0.0355, 0.2625, 0.3094]], "relaxed_in": "r²SCAN+rVV10", "starting_structure": "a measured one from the Crystallography Open Database"}, "values": {"band_gap_by_LC-ωPBE_in_eV": 4.51}, "notes_on_the_results": {"notes": ["Band gap (LC-ωPBE): 4.51 eV, indirect, from a point near k = (0.67, 0, −0.44) to a point near k = (0, 0.5, 0). The least direct gap is 4.59 eV, at a point near k = (0.01, 0.48, 0). Spin–orbit coupling, which is left out, may narrow this gap. In our tests on 207 iodides, pooled over methods from PBE and r²SCAN to hybrids and G₀W₀, it took 0.2 eV off the gap in the median, and up to 0.5. r²SCAN+rVV10's own gap is 0.58 eV, and its least direct gap is 0.65 eV. Here k is in the reciprocal axes of the conventional cell."]}, "run_times": {"this_calculation": ["LC-ωPBE single point (10 atoms, 48 k-points): 3.8 min on 32 vCPUs (Intel Xeon).", "The DFT code, double-range-separated hybrid single point with band energies (10 atoms, 48 k-points, bands at 9 k-points): 3.3 min on 32 vCPUs (Intel Xeon).", "Together these used 3.8 vCPU-hours."]}}